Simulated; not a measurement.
{"formula": "SrLaO2I", "space_group": "Cmcm", "property": "effective masses", "method": {"name": "r²SCAN+rVV10 without spin–orbit coupling or phonons, as the bare bands' conductivity masses, averaged over each edge's carriers at 300 K", "program": "The DFT code and BoltzTraP2 26.3.1", "known_error": "In our tests against HSE06 with spin–orbit coupling, r²SCAN's mean masses were 8% off for the electrons of 12 semiconductors and 13% off for the holes of nine, which were mostly too light."}, "notes": ["A carrier's mass is the harmonic mean over directions.", "The distance to the next band is the least at one k-point, among the states within 0.1 eV of the edge.", "Spin–orbit coupling on its heavy atoms can change the masses markedly.", "Coordinates of k are in the reciprocal axes of the conventional cell.", "The remaining notes are on the crystal's structure and ground state.", "The gap in r²SCAN+rVV10 is typically 20 to 30% too narrow, by our tests."], "caution": "Some of these results are doubtful; see the notes after them.", "values": {"electron_mass_mₑ": 1.3, "electron_masses_by_direction_mₑ": {"along c": 0.9, "along a": 0.93, "along b": 9.2}, "electron_density_of_states_mass_mₑ": 1.8, "effective_density_of_conduction_states_at_300_K_per_cm3": 6.1e+19, "conduction_bottom_at": "zone-boundary point k = (0, 1, 0)", "distance_to_the_next_conduction_band_eV": 0.07, "hole_mass_mₑ": 2.4, "hole_masses_by_direction_mₑ": {"along c": 1.6, "along a": 1.7, "along b": 26}, "hole_density_of_states_mass_mₑ": 8.1, "effective_density_of_valence_states_at_300_K_per_cm3": 5.7e+20, "valence_top_at": "near k = (0, 1, 0.4)", "distance_to_the_next_valence_band_eV": 0.0}, "structure": {"cell": {"a": 5.979, "b": 13.464, "c": 5.952}, "sites": [["Sr", "4c", 0, 0.0826, 0.25], ["La", "4c", 0, 0.4222, 0.25], ["O", "8e", 0.2629, 0, 0], ["I", "4c", 0, 0.7517, 0.25]], "relaxed_in": "r²SCAN+rVV10", "starting_structure": "a calculated one, made by putting other elements into a structure from the Materials Project or the Crystallography Open Database and relaxing it with the learned potential PET-OMat"}, "ground_state": {"method": "r²SCAN+rVV10", "program": "dft", "energy_above_hull_meV_per_atom": 0, "magnetic_order": "none"}, "notes_on_the_results": {"notes": ["HSE06 puts the valence top at Γ, so the holes' masses may differ from these.", "With spin–orbit coupling the valence top is at Γ, so the holes' masses may differ from these.", "The remaining notes are on the crystal's structure and ground state.", "Learned potentials relaxed some other structures of this formula and put them higher, and DFT didn't calculate them, so one may still be lower."]}, "run_times": {"this_property": ["r²SCAN+rVV10 single point with band energies, 3 runs (10 atoms, 36 k-points): from 7 s (bands at 1 k-point) to 25 s (bands at 56 k-points) on 4 vCPUs (Intel Xeon), summing to 54 s.", "r²SCAN+rVV10 single point with band energies, 4 runs (10 atoms, 36 k-points): from 8 s (bands at 320 k-points) to 11 s (bands at 254 k-points) on 16 vCPUs (AMD EPYC), summing to 40 s.", "BoltzTraP2, band interpolation and Boltzmann transport (10 atoms, 6 bands, 577 irreducible k-points): 18 s on 4 vCPUs (AMD EPYC).", "Together these used 15 vCPU-minutes."]}}